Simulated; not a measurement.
{"formula": "La5IrS4", "space_group": "I4/m", "property": "relaxed structure and formation energy", "method": {"name": "r²SCAN+rVV10", "program": "dft"}, "notes": ["A learned potential took the relaxation's first steps, and DFT finished it. No distortion of lower symmetry was looked for, except any that an order of spins or orbitals brings, so the crystal may be unstable against one.", "The values with spin–orbit coupling rest on a further run, with no atom moved. All the others leave it out.", "The hull is built from a list of measured and predicted phases of these elements, in the same method. Most of those were relaxed by a learned potential and then loosely by DFT, which in a few left the potential's cell as it was.", "In our tests the cohesive energies of 22 transition metals missed by 0.4 eV per atom on average, and a compound carries its elements' errors in proportion.", "The states at the Fermi level are averaged over about 0.1 eV.", "A label such as La1 counts that element's sites, in the structure's order.", "The formation energy is relative to double hcp La, fcc Ir and orthorhombic S₈."], "caution": "Some of these results are doubtful; see the notes after them.", "values": {"formation_energy_eV_per_atom": -2.1, "energy_above_hull_meV_per_atom": 23, "cohesive_energy_eV_per_atom": 6.2, "band_gap_eV": 0.0, "states_at_fermi_level_per_eV_per_atom": 0.88, "unenhanced_sommerfeld_coefficient_mJ_per_K2_per_mol_of_atoms": 2.07, "density_g_per_cm3": 6.52, "volume_Å3_per_atom": 25.86, "magnetic_order": "none", "formation_energy_with_spin_orbit_eV_per_atom": -2.097, "band_gap_with_spin_orbit_eV": 0.0, "states_at_fermi_level_with_spin_orbit_per_eV_per_atom": 0.83, "dimensions_of_bonding": 3, "is_polar": false, "nearest_neighbours_Å": {"La–Ir": 2.86, "La–S": 2.93}, "neighbours": {"La1": "4 S at 2.97 Å and 2 Ir at 2.99 Å", "La2": "1 Ir at 2.86 Å and 5 S (1 at 2.93, 2 at 2.98 and 2 at 2.99 Å)", "Ir": "6 La (4 at 2.86 and 2 at 2.99 Å) [octahedron]", "S": "6 La at 2.93 to 2.99 Å"}, "lowest_mixture_of_other_formulas": [{"formula": "LaS", "space_group": "Fm-3m", "share_of_atoms": 0.8, "formation_energy_eV_per_atom": -2.466, "structure_is_from": "the Materials Project"}, {"formula": "LaIr", "space_group": "P6_3/mmc", "share_of_atoms": 0.2, "formation_energy_eV_per_atom": -0.748, "structure_is_from": "Alexandria"}], "energy_above_that_mixture_meV_per_atom": 23}, "structure": {"cell": {"a": 9.303, "c": 5.975}, "sites": [["La", "2a", 0, 0, 0], ["La", "8h", 0.209, 0.402, 0], ["Ir", "2b", 0, 0, 0.5], ["S", "8h", 0.0964, 0.6958, 0]], "relaxed_in": "r²SCAN+rVV10", "before_relaxation": {"source": "a guess, made by putting other elements into another crystal's structure, and relaxing or resizing it with learned potentials", "space_group": "I4/m", "cell": {"a": 9.361, "c": 5.939}, "sites": [["La", "2a", 0, 0, 0], ["La", "8h", 0.2118, 0.4039, 0], ["Ir", "2b", 0, 0, 0.5], ["S", "8h", 0.0962, 0.6961, 0]]}}, "notes_on_the_results": {"notes": ["Through its 4 S, La1 shares edges with 4 La, and corners with 12 La (La–S–La 88 to 177°). Through its 5 S, La2 shares edges with 8 La, and corners with 9 La (La–S–La 86 to 180°). That count leaves out Ir.", "Learned potentials relaxed some other structures of this formula and put them higher, and DFT didn't calculate them, so one may still be lower. The nearest is in space group I4/mmm, and is estimated to lie about 10 meV per atom higher.", "The relaxed crystal is itself among the listed phases, one built by analogy with a form of La₅GaS₄.", "No lower state came from starting with parallel or opposed spins."], "on_the_method": {"known_error": "On compounds with a large volume per atom in our tests, it missed measured formation enthalpies by 0.06 eV per atom and volumes by 1.7% on average. Its competing phases and elements may have used any of our builds. Put on one zero, their energies agreed within 0.13 meV per atom in nine of ten, but about one magnetic run in fifty ended in another state."}}, "run_times": {"relaxation_and_ground_state": ["The learned potential PET-MAD, first guess at the structure, which DFT may not use (10 atoms): 10 s on 4 vCPUs (Intel Xeon).", "r²SCAN+rVV10 single point, 3 runs (10 atoms): from 12 s (160 k-points, light settings) to 13 s (32 k-points, spin-polarised) on 4 vCPUs (AMD EPYC), summing to 37 s.", "r²SCAN+rVV10 single point, 17 runs: from 6 s (10 atoms, 160 k-points, spin-polarised, light settings) to 39 s (20 atoms, 96 k-points, spin-polarised, light settings) on 16 vCPUs (AMD EPYC), summing to 4.3 min.", "r²SCAN+rVV10 relaxation (10 atoms, 160 k-points, 5 steps): 20 s on 16 vCPUs (Intel Xeon).", "r²SCAN+rVV10 single point with band energies (10 atoms, 180 k-points, bands at 125 k-points): 18 s on 16 vCPUs (Intel Xeon).", "r²SCAN+rVV10 single point with density of states (10 atoms, 5×5×5 k-mesh, 10×10×10 k-mesh for the density of states): 11 s on 16 vCPUs (AMD EPYC).", "r²SCAN+rVV10+SOC single point with density of states (10 atoms, 5×5×5 k-mesh, 10×10×10 k-mesh for the density of states): 40 s on 16 vCPUs (AMD EPYC).", "Together these used 96 vCPU-minutes."]}}